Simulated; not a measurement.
{"formula": "CuS3Br", "space_group": "Pmna", "property": "effective masses", "method": {"name": "r²SCAN without spin–orbit coupling or phonons, as the bare bands' conductivity masses, averaged over each edge's carriers at 300 K", "program": "The DFT code and BoltzTraP2 26.3.1", "known_error": "In our tests against HSE06 with spin–orbit coupling, r²SCAN's mean masses were 8% off for the electrons of 12 semiconductors and 13% off for the holes of nine, which were mostly too light."}, "notes": ["A carrier's mass is the harmonic mean over directions.", "The distance to the next band is the least at one k-point, among the states within 0.1 eV of the edge.", "Coordinates of k are in the reciprocal axes of the conventional cell.", "The remaining notes are on the crystal's structure and ground state.", "r²SCAN binds monovalent Cu in halides too weakly against divalent Cu and the metal, by 0.3 to 0.5 eV for each Cu atom in our tests against measurement. So it makes the real CuCl, CuBr and CuI unstable, and halides with less Cu too stable.", "r²SCAN puts Cu's and Ag's filled d levels too high, so such a compound's gap is typically 0.6 to 1.1 eV too narrow, and can close."], "values": {"electron_mass_mₑ": 0.89, "electron_masses_by_direction_mₑ": {"along c": 0.61, "along a": 0.97, "along b": 1.4}, "electron_density_of_states_mass_mₑ": 1.5, "effective_density_of_conduction_states_at_300_K_per_cm3": 4.4e+19, "conduction_bottom_at": "zone-boundary point k = (0.5, 0, 0.5)", "distance_to_the_next_conduction_band_eV": 0.0, "hole_mass_mₑ": 2.5, "hole_masses_by_direction_mₑ": {"along c": 1.7, "along b": 2.0, "along a": 10}, "hole_density_of_states_mass_mₑ": 2.7, "effective_density_of_valence_states_at_300_K_per_cm3": 1.1e+20, "valence_top_at": "zone-boundary point k = (0, 0.5, 0)", "distance_to_the_next_valence_band_eV": 0.0}, "structure": {"cell": {"a": 13.243, "b": 4.669, "c": 7.333}, "sites": [["Cu", "4g", 0.25, 0.3024, 0.25], ["S", "4h", 0, 0.3435, 0.2445], ["S", "8i", 0.1222, 0.43, 0.8602], ["Br", "4e", 0.3193, 0, 0]], "relaxed_in": "r²SCAN", "starting_structure": "a guess, made by putting other elements into another crystal's structure, and relaxing or resizing it with learned potentials"}, "ground_state": {"method": "r²SCAN", "program": "dft", "energy_above_hull_meV_per_atom": 42, "magnetic_order": "none"}, "notes_on_the_results": {"notes": ["Two bands meet at the conduction bottom, to within 5 meV."]}, "run_times": {"this_property": ["r²SCAN single point with band energies, 5 runs (20 atoms, 24 k-points): from 8 s (bands at 36 k-points) to 36 s (bands at 191 k-points) on 16 vCPUs, summing to 1.9 min.", "r²SCAN single point with band energies (20 atoms, 24 k-points, bands at 6 k-points): 14 s on 4 vCPUs (Intel Xeon).", "BoltzTraP2, band interpolation and Boltzmann transport (20 atoms, 10 bands, 452 irreducible k-points): 10 s on 4 vCPUs (AMD EPYC).", "Together these used 33 vCPU-minutes."]}}